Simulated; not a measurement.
{"formula": "CsBiF6", "space_group": "R-3", "property": "refractive index and optical absorption", "method": {"name": "r²SCAN by independent particles, moved to HSE06's gap, without excitons, local fields, phonons or spin–orbit coupling", "program": "dft", "known_error": "In our tests on 54 crystals with direct gaps over 1.2 eV, it missed the refractive index measured below the gap by 3% on average, while Abbe numbers were about a quarter too high, and absorption near the edge was often only half the measured."}, "notes": ["If p, d or f levels of Bi form a band edge, spin–orbit coupling mixes them, which can brighten a weak or forbidden transition, though not one that parity forbids, and can shrink the spread between polarisations.", "The onsets rest on HSE06's gap, which is too narrow in such halides, and leave out excitons, which lower a real edge and so take back part of that error. In our tests on five, that gap lay from 1.5 eV under the measured edge of absorption to 0.3 above it.", "The remaining notes are on the crystal's structure and ground state.", "The gap of a halide in r²SCAN is typically 25 to 35% too narrow, by our tests."], "values": {"refractive_index_at_long_wavelengths": 1.52, "electronic_permittivity": 2.31, "refractive_index_at_589_nm": 1.54, "refractive_index_at_589_nm_by_polarisation": {"across c": 1.53, "along c": 1.54}, "birefringence_at_long_wavelengths": 0.011, "birefringence_at_589_nm": 0.011, "abbe_number": 47, "onset_of_direct_absorption_at_1_per_μm_eV": 5.68, "onset_above_band_gap_eV": 0.28, "onset_of_direct_absorption_at_10_per_μm_eV": 5.86, "direct_absorption_at_589_nm_per_μm": 0, "efficiency_of_an_ideal_solar_cell_0.5_μm_thick_by_direct_absorption_percent": 0.0}, "structure": {"cell": {"a": 7.975, "c": 8.173}, "sites": [["Cs", "3a", 0, 0, 0], ["Bi", "3b", 0, 0, 0.5], ["F", "18f", 0.0503, 0.2229, 0.6456]], "relaxed_in": "r²SCAN", "starting_structure": "a measured one from the Crystallography Open Database"}, "ground_state": {"method": "r²SCAN", "program": "dft", "energy_above_hull_meV_per_atom": 0, "magnetic_order": "none"}, "notes_on_the_results": {"notes": ["Every transition is moved up by 1.48 eV, which makes the least direct gap 5.56 eV, as in HSE06. The band gap in HSE06 is 5.40 eV, and without phonons nothing is absorbed between the two.", "The transition across r²SCAN's least direct gap, at Γ, is forbidden or nearly so: its Kane energy 2|p|²/m is under 0.01 eV. The first transition at that point whose mean Kane energy is 1 eV or more lies 0.16 eV higher.", "Some polarisation reaches 1 per μm at 5.67 eV, and at 5.88 eV all of them do, a spread of 0.21 eV. By axis, it is first reached at 5.67 eV across c and 5.88 eV along c.", "Up to 13 eV, the mean ε₂, smoothed, has peaks of 2.0 at 6.4 eV, 4.4 at 8.6 eV, 1.0 at 9.3 eV and 2.7 at 12.4 eV."]}, "run_times": {"this_property": ["HSE06 single point with band energies (8 atoms, 54 k-points, bands at 2 k-points): 11 s on 16 vCPUs (AMD EPYC).", "r²SCAN single point with independent-particle optics, 2 runs (8 atoms, 128 k-points): 8 s (1 k-point for the optics, 17 empty bands) and 4.7 min (30 empty bands) on 4 vCPUs (AMD EPYC).", "Together these used 22 vCPU-minutes."]}}